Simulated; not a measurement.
{"formula": "TiRu6Ga5", "space_group": "Cmmm", "property": "electric field gradients and quadrupole couplings", "method": {"name": "r²SCAN", "program": "dft", "known_error": "In our tests on 74 crystals, 83 quadrupole couplings of various elements lay typically 10% from the measured ones, and within 25% four times in five, though small ones can be far off."}, "notes": ["The gradients are for atoms at rest. Vzz is the tensor's principal value of largest size. A coupling is the size of eQVzz/h, for the isotope's tabulated quadrupole moment Q (Stone, IAEA, INDC(NDS)-0833, 2021). A site's number counts its element's sites in the structure's order."], "caution": "Some of these results are doubtful; see the notes after them.", "structure": {"cell": {"a": 4.262, "b": 12.734, "c": 6.018}, "sites": [["Ti", "2a", 0, 0, 0], ["Ru", "4l", 0, 0.5, 0.2573], ["Ru", "8n", 0, 0.1697, 0.2503], ["Ga", "2d", 0, 0, 0.5], ["Ga", "4i", 0, 0.3383, 0], ["Ga", "4j", 0, 0.3345, 0.5]], "relaxed_in": "r²SCAN", "starting_structure": "a calculated one from the Alexandria database"}, "values": {"sites": {"Ti": {"Vzz_1e21_V_per_m2": -0.02}, "Ru1": {"Vzz_1e21_V_per_m2": 1.37, "asymmetry": 0.87, "isotope": "101Ru", "quadrupole_coupling_size_MHz": 15.3, "highest_NQR_line_MHz": 4.13}, "Ru2": {"Vzz_1e21_V_per_m2": 1.56, "asymmetry": 0.11, "isotope": "101Ru", "quadrupole_coupling_size_MHz": 17.4, "highest_NQR_line_MHz": 5.19}, "Ga1": {"Vzz_1e21_V_per_m2": -2.72, "asymmetry": 0.4, "Vzz_axis": "along c", "isotope": "69Ga", "quadrupole_coupling_size_MHz": 11.2, "highest_NQR_line_MHz": 5.76}, "Ga2": {"Vzz_1e21_V_per_m2": 1.41, "asymmetry": 0.02, "Vzz_axis": "along c", "isotope": "69Ga", "quadrupole_coupling_size_MHz": 5.82, "highest_NQR_line_MHz": 2.91}, "Ga3": {"Vzz_1e21_V_per_m2": -0.65, "asymmetry": 0.09, "Vzz_axis": "along b", "isotope": "69Ga", "quadrupole_coupling_size_MHz": 2.68, "highest_NQR_line_MHz": 1.34}}}, "ground_state": {"method": "r²SCAN", "program": "dft", "energy_above_hull_meV_per_atom": 0, "magnetic_order": "none"}, "notes_on_the_results": {"notes": ["By Löwdin's projections, Ga1's p orbital along the axis of Vzz holds 0.82 electrons, and the two across it 0.72 each on average; Ga2's p orbital along the axis of Vzz holds 0.72 electrons, and the two across it 0.77 each on average; Ga3's p orbital along the axis of Vzz holds 0.74 electrons, and the two across it 0.73 each on average. These counts move charge from anions to cations, so they compare only between sites with like neighbours, and to about 0.03 electron. In our tests an imbalance of under 0.2 electron followed the gradient poorly.", "At Ti, Ru1 and Ru2, a coarser mesh of k-points may change the gradient by up to a quarter, or by 0.04 × 10²¹ V/m² where it is small.", "At Ti the asymmetry comes out as 0.45, and 49Ti's coupling and highest NQR line as 0.115 and 0.024 MHz. Only Vzz is given as a value, and it shows only that the gradient is near zero, since in a metal so small a one may be mostly the k-mesh's noise.", "Where the asymmetry is near 1, Vzz's sign and axis say little."]}, "run_times": {"this_property": ["r²SCAN single point with electric field gradients (12 atoms, 1,152 k-points): 17 s on 16 vCPUs (AMD EPYC).", "r²SCAN single point with electric field gradients (12 atoms, 540 k-points): 35 s on 4 vCPUs (AMD EPYC).", "r²SCAN single point (12 atoms, 540 k-points): 35 s on 4 vCPUs (AMD EPYC).", "Together these used 9.2 vCPU-minutes."]}}